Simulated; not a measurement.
{"formula": "CaAl2O4", "space_group": "P2_1/m", "property": "point defect", "of": {"defect": "F on O's site", "site": ["O", "2e", 0.0424, 0.25, 0.6969]}, "method": {"name": "HSE06 supercell at one k-point, with the atoms held where r²SCAN left them after a search in PBEsol, and corrected for its size", "program": "VASP 6.6.1, with our DFT code for the band gap and the permittivities, and pydefect 0.10.1 for the correction", "known_error": "Twenty donors' levels were 0.13 eV from measured ones on average, but the eight deeper than 0.1 eV were 0.3 off and the worst 1.2."}, "notes": ["The remaining notes are on the crystal's structure and ground state.", "The gap in r²SCAN is typically 20 to 30% too narrow, by our tests."], "caution": "Some of these results are doubtful; see the notes after them.", "structure": {"cell": {"a": 5.559, "b": 3.762, "c": 7.052, "beta": 101.4}, "sites": [["Ca", "2e", 0.2312, 0.25, 0.4282], ["Al", "2e", 0.3464, 0.25, 0.8712], ["Al", "2e", 0.8442, 0.25, 0.8877], ["O", "2e", 0.0424, 0.25, 0.6969], ["O", "2e", 0.1433, 0.25, 0.0746], ["O", "2e", 0.5568, 0.25, 0.6934], ["O", "2e", 0.6421, 0.25, 0.0715]], "relaxed_in": "r²SCAN", "starting_structure": "a calculated one from the Materials Project"}, "values": {"host_band_gap_eV": 6.88, "stable_charges": [1, -1], "transition_levels": [{"charges": "+1/-1", "above_valence_band_eV": 5.6, "below_conduction_band_eV": 1.28}]}, "ground_state": {"method": "r²SCAN", "program": "our DFT code", "energy_above_hull_meV_per_atom": 0, "magnetic_order": "none"}, "notes_on_the_results": {"notes": ["Charges from +1 to −3 were calculated, in a supercell of 112 atoms whose images lie 11.0 Å apart. There, at one mean-value k-point, away from Γ, VASP relaxed 20 defect structures with PBEsol, and then, with r²SCAN, the best at each charge that the defect held. A relaxation stops, often at its first step in the second functional, once it is predicted to gain under 4 meV more in the first or 8 meV in the second, and that gain is counted. One that runs out of steps may have up to 50 meV left. The size correction (after Kumagai and Oba) uses a static permittivity of 8.9 to 10.4 by axis. Of three sites it is on the one that is lowest at a charge of +1, by 0.01 and 0.47 eV in PBEsol. Its other charges were started only there, and on another site its levels may differ. Of the four sites that O has, only three were calculated.", "VASP then ran HSE06 on five of the defect's structures and on the perfect cell, with the atoms held. Those are the states that were stable in r²SCAN or might become so, and the hybrid hasn't tested any other charge. The valence-band top is the perfect cell's highest level, moved by r²SCAN's step from its k-point to the true top, and the gap of 6.9 eV is HSE06's by our DFT code.", "As the Fermi level rises through the gap, the defect's charge goes from +1 to −1. (+1/−1) lies 5.60 eV above the valence-band top and 1.28 eV below the conduction-band bottom. It takes more than one electron at once (negative U), and there the charge 0 lies 0.76 eV higher.", "Counting from the valence-band top, the study from r²SCAN's energies, in the same gap, has (+1/−1) at 5.62 eV.", "At a charge of +1, it has 2 Al at 2.00 to 2.07 Å and 3 Ca at 2.40 to 2.59 Å, where O had 2 Al at 1.89 Å and 3 Ca at 2.34 to 2.47 Å. At a charge of −1, it has 3 Ca at 2.17 to 2.30 Å and 4 O at 2.48 to 2.56 Å, where O had 2 Al at 1.89 Å, 3 Ca at 2.34 to 2.47 Å and 1 O at 2.69 Å, and lies 2.1 Å off the site.", "At a charge of −1 it has moved so far that it is really an interstitial beside a vacancy. Only the nearest neighbours are listed, so longer bonds may be left out.", "HSE06 often makes so wide a gap too narrow, by a few tenths of an eV or, in the widest, by over 2 eV, so levels may lie further from one edge or both than is given, and one just inside the true gap may be missed."]}, "run_times": {"this_property": ["Our DFT code, r²SCAN single point (14 atoms, 60 k-points): 4 s on 4 vCPUs (AMD EPYC).", "Our DFT code, HSE06 single point with band energies (14 atoms, 36 k-points, bands at 4 k-points): 27 s on 16 vCPUs (AMD EPYC).", "Our DFT code, r²SCAN single point with band energies (14 atoms, 128 k-points, bands at 4 k-points): 10 s on 4 vCPUs (AMD EPYC).", "Our DFT code, r²SCAN DFPT Γ-point phonons, permittivity and Born charges with their ground state (14 atoms, 60 k-points, further k-points of its own for the field's response): 17 s on 16 vCPUs (AMD EPYC).", "pydefect, finite-size charge corrections, 28 runs: 1 to 4 s each on 4 vCPUs (AMD EPYC), summing to 74 s.", "Its runs, timed or not, include those on the perfect crystal, and the semilocal search for the defect's structures."]}}